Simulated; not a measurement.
{"formula": "ScPt2In", "space_group": "P4/mmm", "property": "optical response and colour of a metal", "method": {"name": "r²SCAN", "program": "dft", "known_error": "In our tests on 21 metals, its reflectance near 633 nm missed the measured one by 4 percentage points in the median, but by 19 to 28 in copper, TiN and AuAl₂, and in an earlier test by 38 in VN."}, "notes": ["The spectrum is that of independent particles, without local fields or spin–orbit coupling. The free electrons' damping isn't calculated, but taken as 0.1 eV. The transitions between bands are smeared by 0.1 eV, and their lifetimes, which would smooth peaks and dips, are left out.", "A reflectance is a flat surface's at normal incidence, and the colour is that of its mirror reflection in daylight. They and ε are means over polarisations. The film is free-standing and has that mean ε, and the sunlight is AM1.5G. The sphere is far smaller than the wavelength, and a value for a range is a mean over photon energy.", "The lowest plasmon is taken as the first energy at which ε₁ rises through zero with an ε₂ under 2, or under 5 if that zero is sharp. The strongest peak of energy loss can lie far higher. Over 8 eV ε₁ often grazes zero, so the plasmon can be many eV wide, and another zero could have counted. Its energy hasn't been tested against measurement."], "caution": "The crystal's structure or ground state is in some doubt; see the notes after the results.", "structure": {"cell": {"a": 3.452, "c": 5.921}, "sites": [["Sc", "1a", 0, 0, 0], ["Pt", "2h", 0.5, 0.5, 0.2478], ["In", "1b", 0, 0, 0.5]], "relaxed_in": "r²SCAN", "starting_structure": "a calculated one from the Alexandria database"}, "values": {"unscreened_plasma_energy_of_free_electrons_eV": 5.13, "least_unscreened_plasma_energy_over_polarisations_eV": 1.82, "polarisation_of_plasmon_and_onset": "across c", "lowest_plasmon_eV": 11.96, "interband_onset_eV": null, "reflectance_percent": {"450 nm": 48, "550 nm": 55, "633 nm": 58, "650 nm": 58}, "permittivity_at_633_nm": {"ε1": -0.58, "ε2": 26}, "interband_ε2": {"0.5 eV": 26, "0.75 eV": 25, "1 eV": 13, "1.25 eV": 11, "1.5 eV": 26, "2 eV": 25, "3 eV": 15, "5 eV": 9.4}, "plasmonic_quality_−ε1/ε2_at_633_nm": 0.02, "colour_CIELAB": {"L*": 79, "a*": 1, "b*": 6, "C*": 7}, "sunlight_absorbed_by_an_opaque_piece_percent": 42, "daylight_through_a_10_nm_film_percent": 22, "width_of_hyperbolic_range_eV": 0.35, "absorption_of_a_small_sphere_in_water_um2_per_um3": {"400 to 700 nm": 14, "700 to 1350 nm": 5.8}, "mean_interband_ε2_from_800_to_2500_nm": 18}, "ground_state": {"method": "r²SCAN", "program": "dft", "energy_above_hull_meV_per_atom": 43, "magnetic_order": "none"}, "notes_on_the_results": {"notes": ["The free electrons' plasma energy is 5.13 eV (6.1 across c and 1.8 along c). The plasmon is given for light polarised across c, where the crystal conducts best. That polarisation's ε₁ first rises through zero at 1.41 eV, but with an ε₂ of 10 that is too damped to count as a plasmon. The lowest zero that is sharp, or has little loss, is the plasmon at 11.96 eV.", "Up to 8 eV, the mean ε₂ of the transitions between bands has local peaks of 28 at 1.8 eV and 10 at 5.8 eV. For light polarised across c, the ε₂ of the transitions between bands is already over 1 at 0.3 eV, the lowest energy that is looked at, so no onset is given. A clear window, in which it stays under 1 just above the plasmon, is looked for only where the plasmon lies under 5 eV.", "At 633 nm, by axis, ε is 1.6 + 24i across c and −5.0 + 31i along c. Depending on the polarisation, it reflects 56% across c and 63% along c, a contrast of 7 points.", "Between 0.5 and 5 eV, a small sphere of it in water absorbs with its most prominent peak at 1.35 eV, where its cross-section for each volume is 10 μm² per μm³ and ε is −3.1 + 9.9i for the polarisation that absorbs most. By 5 eV that cross-section has risen further, to 56. The sphere's plasmon needs ε₁ near −3.5 and a small ε₂.", "From 0.88 eV to 1.23 eV the crystal is hyperbolic: ε₁ is negative for one polarisation and positive for another, and in both larger in size than ε₂. The loss matters least at 0.98 eV, where ε is −27 + 17i across c and 23 + 14i along c. Its lower end is set by the positive ε₁, and just beyond it ε is 20 + 20i along c. Its upper end is set by the negative ε₁, and just beyond it ε is −9.6 + 10i across c. The next widest such range is from 0.43 to 0.69 eV.", "The remaining notes are on the crystal's structure and ground state.", "The crystal's relaxation began in space group Pmmm with 4 atoms in the primitive cell, and ended within 0.03 Å of the higher symmetry of space group P4/mmm.", "The crystal lies 43 meV per atom above another structure of this formula, one from our own calculations in space group Pmma.", "Another structure of this formula, one from the Materials Project in space group Fm-3m, lies 32 meV per atom below the crystal."]}, "run_times": {"this_property": ["r²SCAN single point with independent-particle optics (4 atoms, 810 k-points, 405-point k-mesh for the optics, 68 bands, k·p interpolation between the k-points): 66 s on 4 vCPUs (Intel Xeon)."]}}